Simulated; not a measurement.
{"step": "IrCl3* → IrCl2* + Cl*", "covered_by": "C2H5*, 5 in the cell, or 4.8 a nm²", "face": "Ir(111)", "about": "Part of a network of reactions for the thermal atomic layer deposition of Ir on itself. The slab was cut from the crystal at rev-vdW-DF2's lattice (a = 3.859 Å), and is 11.1 Å thick, with its lowest 67% of atoms held. In rev-vdW-DF2's tests of this slab with Cl, CO and an adatom, a finer k-mesh than the energies' moved an energy of adsorption by up to 0.02 eV (1.0%), a wider cell (where the site was the same) by 0.05 eV (2.3%), and more held layers by 0.06 eV (2.9%), where the percentages are of those energies' mean size.", "method": "Plane-wave PAW DFT in our DFT code. rev-vdW-DF2 made the structures and vibrations, from starts that learned potentials proposed, and r²SCAN+rVV10, optB88-vdW and RPBE are single points on those structures. optB88-vdW is close kin to rev-vdW-DF2, so their agreement shows little. RPBE has no dispersion, so it binds large fragments too weakly, to the slab and to each other. A star marks what is adsorbed. Energies are electronic, with no zero-point energy unless they say so. PET-MAD ran with D3 dispersion. The slab is Ir96, with its lowest 64 atoms held, in a cell of 1.03 nm² by 30 Å, with a dipole correction. Its k-mesh is 2×2 shifted for structures and 3×3 shifted for energies, which are extrapolated from a Gaussian smearing of 0.2 eV. Each energy had a search for lower electronic states. rev-vdW-DF2's also tested for a magnet, and the other methods have spin only where it found one. In a bond or a structure the slab's atoms are marked (s) and the layer's (l), and z is from the slab's highest atom under the layer alone. Atoms count as bonded within 1.22 times the sum of their covalent radii plus 0.1 Å, and hollows of different stacking aren't told apart. Wavenumbers are with the slab held still, so by the reduced mass the stretch of a bond to one of its atoms is too low, by up to about half where that atom is much the lighter. The layer is held still too, so the stretch of a heavy atom's bond to one of its light atoms can be several times too low. The layer's copies are spectators, and whatever the equation names is added to them. Every structure has that same count, which stay whole on the slab but are arranged anew, and its energy is taken against the layer alone, as its own search arranged it, which needn't be the lowest way. What is added can squeeze the spectators into the rest of a small cell, which can cost more than on a wide face at this coverage. Only a metal atom that is added, bare or in a complex, may bond to spectators, and not if one of its ligands is their like. Any other bond to one counts as another species, and so as another step. Whether such a layer would form, or last at a process's temperature, isn't tested here. Each reactant and product is at its lowest found, in a cell of its own with the whole layer. But IrCl3* was sought by landing the free molecule, so a lower form may lie behind a barrier. A path may pass through such a form, and the values still count from the given one.", "the_layer_alone_in_rev-vdW-DF2": {"copies_by_their_bonds": {"C to 1 Ir": 5}}, "search": "The learned potential PET-MAD began 18 scans and 40 guesses with the bonds half made, tried tops in 112 further arrangements of the spectators, and refined the lowest. DFT tried 2 of its lowest paths, and a lower one may exist. Moves between sites, of the spectators too, are taken to be faster than the step.", "known_errors": ["Against 15 barriers of small molecules on Ru, Rh, Ir and NiAl, derived from measurements (three are those of functionals that match molecular beams, one of them RPBE), the mean absolute error was 0.41 eV (46% of the mean size) in rev-vdW-DF2, 0.50 (55%) in r²SCAN+rVV10, 0.35 (39%) in optB88-vdW and 0.16 (18%) in RPBE. On average rev-vdW-DF2 put the 7 from the gas 0.56 eV (77%) too low, the 5 splittings on the surface 0.29 eV (31%) too low and the 3 recombinations 0.28 eV (22%) too high. In rev-vdW-DF2, 29 differences between them of over 0.2 eV (0.87 on average) were 58% off, and 86% had the right sign. So rev-vdW-DF2 missed our pass mark (0.2 eV and 25%, with differences under 50% off and 85% right in sign). RPBE met it. Trends between faces are barely tested. No measured case had a halogen, a precursor or a large ligand, or was on Mo or a silicide.", "In all 26 whole reactions that were checked against tabulated enthalpies (of metal halides, carbonyls and RuO₄), all four methods put the way from the gaseous precursor to the film too far uphill, by a mean 1.6 to 1.9 eV a molecule (47% to 57% of the mean size). Their spread doesn't show this error, and how it's shared among the steps is unknown.", "That check is of clean faces. Among spectators only two values were checked, water's binding among O on Ru and CO's barrier to burning among O on Rh (with 0.44 of a layer, against the measured 0.5), and the mean absolute error was 0.18 eV (20% of the mean size) in rev-vdW-DF2, 0.33 (37%) in r²SCAN+rVV10, 0.18 (21%) in optB88-vdW and 0.27 (30%) in RPBE. These are too few for a pass.", "A lower arrangement may exist. A fragment that is no step's reactant has seldom had such a start.", "Of 161 random states and tops on covered faces, a search twice as long from another seed found one lower by over 0.1 eV for 29 (18%), by 1.12 eV at most, and only a higher one for 25. It found one for 1 of the 2 that had none.", "In 14 random cases with no spin in the narrower cells, VASP's r²SCAN+rVV10 gave the saddles' heights over their two ends within 0.008 eV of this program's on average (1.0% of their mean size), and 0.04 eV at worst."], "outcome": "The top is a saddle that was converged on DFT's forces, with a negative curvature along its mode. DFT relaxations from its two sides gave the structures before and after it. Those could stop at 0.05 eV/Å, so either may be a shelf and no true minimum.", "top_above_the_reactants_eV": {"covered": {"r²SCAN+rVV10": 0.42, "optB88-vdW": 0.33, "RPBE": 0.47}, "clean": {"rev-vdW-DF2": 0.32, "r²SCAN+rVV10": 0.34, "optB88-vdW": 0.36, "RPBE": 0.43}}, "top_above_the_free_molecule_eV": {"covered": {"r²SCAN+rVV10": -3.65, "optB88-vdW": -3.19, "RPBE": -0.79, "signs": "agree"}, "clean": {"rev-vdW-DF2": -4.34, "r²SCAN+rVV10": -4.66, "optB88-vdW": -4.21, "RPBE": -2.62}}, "rise_of_the_top_from_the_clean_face_eV": {"optB88-vdW": 1.02, "RPBE": 1.83, "signs": "agree"}, "entrance": "PET-MAD pressed the molecule through the layer onto the slab and lifted it off in several ways, and DFT relaxed only the highest point of the lowest one or two, with the height of its centre held and springs that keep its bonds from stretching far, which can raise it. A point whose layer then moved by over 0.8 Å is passed over, so the easiest way in may be lower. It lay 5.1 Å from the slab, and at -0.28 eV against the free molecule in rev-vdW-DF2. So no clear barrier over the gas was seen, but the potential may hide one further in. The layer moved by up to 0.3 Å in that relaxation, so a point further in may lie higher.", "rates": {"about": "By transition-state theory, at kT/h over the highest in free energy of the top and the two sides, with no tunnelling, diffusion or count of equivalent paths. Where two fragments meet, a constant is per site, and is to be multiplied by both coverages. The adsorbate's atoms vibrate harmonically on a rigid slab, with imaginary modes and those under 50 cm⁻¹ raised to that, which understates the entropy of what is loosely bound. They leave out the layer's own vibrations and the entropy of its arrangements. The products apart have no energy here, so no rise to them is counted.", "°C": [200, 300, 400], "forward": {"rev-vdW-DF2_zero_point_change_to_the_top_eV": -0.02, "rev-vdW-DF2_prefactor_over_the_top_at_300_°C_per_s": "4.7e+12", "log10_rate_constant_per_s": {"rev-vdW-DF2": [9.1, 9.8, 10.2], "r²SCAN+rVV10": [8.3, 9.1, 9.7], "optB88-vdW": [9.4, 10.0, 10.4], "RPBE": [7.8, 8.7, 9.3], "range": [1.6, 1.3, 1.1], "range_without_RPBE": [1.1, 0.9, 0.7]}}, "from_the_gas": {"about": "Of an ideal gas that is trapped at every collision, and then either leaves or takes this step, on 15 sites a nm². It assumes a free way to where the path begins, which may be a ready hole in the layer, so the real chance may be orders of magnitude lower.", "collisions_per_site_and_s_at_10_Pa": [4700.0, 4200.0, 3900.0], "log10_chance_per_collision_if_the_way_in_is_free": {"rev-vdW-DF2": [0.0, 0.0, 0.0], "r²SCAN+rVV10": [0.0, 0.0, 0.0], "optB88-vdW": [0.0, 0.0, 0.0], "RPBE": [0.0, -0.2, -0.8], "range": [0.0, 0.2, 0.8], "range_without_RPBE": [0.0, 0.0, 0.0]}}}, "in_rev-vdW-DF2": {"apart": {"IrCl3*": "Ir to 3 Ir; Cl to 1 Ir (×2)"}, "along_the_path": {"before": {"eV_against_the_top_on_the_structures_mesh": -0.33, "parting_Ir1–Cl2_Å": 2.28, "bonded": "Ir to 2 Ir; Cl to 1 Ir (×2)"}, "top": {"eV_against_the_top_on_the_structures_mesh": 0.0, "parting_Ir1–Cl2_Å": 2.74, "bonded": "Ir to 3 Ir; Cl to 3 Ir; Cl to 1 Ir"}, "after": {"eV_against_the_top_on_the_structures_mesh": -0.05, "parting_Ir1–Cl2_Å": 3.17, "bonded": "Ir to 3 Ir; Cl to 3 Ir; Cl to 1 Ir"}}, "at_the_top": {"bonds_to_the_slab_Å": {"Ir1–Ir(s)": [2.48, 2.51, 2.77], "Cl2–Ir(s)": [2.38, 2.55, 2.77], "Cl3–Ir(s)": [2.45]}, "own_bonds_Å": {"Ir1–Cl2": 2.74, "Ir1–Cl3": 2.36, "Ir1–Cl4": 2.3}, "bader_charge_e": -0.68, "bader_charges_e": {"Ir1": 0.41, "Cl2": -0.32, "Cl3": -0.32, "Cl4": -0.45}, "work_function_eV": {"the_layer_alone": 4.57, "with_it": 5.14}, "wavenumbers_cm-1": "68i 60 68 96 111 130 147 173 201 249 254 326", "to_the_nearest_spectators_Å": ["Cl3–H(l) 2.46", "Cl2–H(l) 2.48", "Cl2–H(l) 2.50"], "structure_Å": "Ir1 0.00 0.00 1.85; Cl2 1.56 -2.26 1.85; Cl3 -2.11 0.96 2.28; Cl4 0.36 -0.12 4.12; Ir(s) -1.04 -0.95 -0.19; Ir(s) 0.39 1.49 -0.13; Ir(s) 1.78 -0.88 -0.08; Ir(s) 0.40 -3.30 -0.17; Ir(s) 3.13 -3.30 -0.18; Ir(s) -2.37 1.43 -0.11; H(l) -1.90 3.40 2.32; H(l) 1.83 -4.36 3.14; H(l) -0.47 -3.26 2.92"}}, "doubts": ["Some of these results are doubtful; see the notes after them."], "notes_on_the_results": {"doubts": ["On PET-MAD 82 of 112 starts of IrCl3* on the clean face broke up, so it may split as it lands. Its state is only the lowest that stayed whole."]}, "run_times": ["a search for a fragment's layers with the learned potential PET-MAD (173 atoms): 4,921 s on 16 vCPUs (AMD EPYC).", "anneals by molecular dynamics, and relaxations with a learned potential, and not DFT (131 atoms): 108 s on one shared H100.", "relaxations with a learned potential, and not DFT (131 atoms): 2 s on one shared H100.", "rev-vdW-DF2 relaxation of a slab in our DFT code, 5 runs (131 atoms): 89 to 278 s each on 16 vCPUs (AMD EPYC).", "rev-vdW-DF2 single point on a slab in our DFT code, with a search for lower electronic states, 4 runs (131 to 135 atoms): 96 to 1,113 s each on 16 vCPUs (AMD EPYC, Intel Xeon).", "a search for a fragment's poses with the learned potential PET-MAD (100 atoms): 907 s on 16 vCPUs (AMD EPYC).", "a search for a step's saddles with the learned potential PET-MAD, 2 runs (100 to 135 atoms): 814 to 1,777 s each on 16 vCPUs (AMD EPYC).", "a search for a fragment's poses among spectators with the learned potential PET-MAD (135 atoms): 1,174 s on 16 vCPUs (AMD EPYC).", "rev-vdW-DF2 search for a saddle and its ends in our DFT code, with the learned potential PET-MAD choosing the steps (135 atoms): 4,944 s on 16 vCPUs (Intel Xeon).", "r²SCAN+rVV10 single point on a slab in our DFT code, with a search for lower electronic states, 2 runs (131 to 135 atoms): 275 to 881 s each on 16 vCPUs (AMD EPYC, Intel Xeon).", "optB88-vdW single point on a slab in our DFT code, with a search for lower electronic states, 2 runs (131 to 135 atoms): 87 to 111 s each on 16 vCPUs (AMD EPYC).", "RPBE single point on a slab in our DFT code, with a search for lower electronic states, 2 runs (131 to 135 atoms): 70 to 85 s each on 16 vCPUs (AMD EPYC).", "rev-vdW-DF2 force constants of an adsorbate by finite differences in our DFT code (135 atoms): 865 s on 16 vCPUs (Intel Xeon)."]}